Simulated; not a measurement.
{"formula": "BaSr3Np2N6", "space_group": "C2/m", "property": "effective masses", "method": {"name": "r²SCAN without spin–orbit coupling or phonons, as the bare bands' conductivity masses, averaged over each edge's carriers at 300 K", "program": "The DFT code and BoltzTraP2 26.3.1"}, "notes": ["A carrier's mass is the harmonic mean over directions.", "The distance to the next band is the least at one k-point, among the states within 0.1 eV of the edge.", "The moments are held in their order, which a real crystal may have lost at 300 K. Another order, even of nearly the same energy, can halve or double a heavy mass.", "Values are capped at 50 mₑ. A heavier mass is only rough, and the interpolation's noise can make it far too light.", "In reality an actinide's 5f bands are much changed by spin–orbit coupling and by correlation, which are left out, so the figures for any edge that is made of them are only a rough guide.", "Coordinates of k are in the reciprocal axes of the conventional cell.", "The remaining notes are on the crystal's structure and ground state.", "A partly filled 5f shell has several states in r²SCAN, and a calculation can end in one that is up to 0.1 eV per atom above the lowest, with another gap and another ranking of the magnetic orders.", "The ground state's moments on neptunium are the spins alone, without the orbital moments that spin–orbit coupling brings. The real moments on neptunium, and their order, may be quite different, or they may vanish.", "r²SCAN puts the filled 5f levels of neptunium too high and the empty ones too low, so the real gap may be much wider than r²SCAN's.", "The ground state's two gaps alone don't show whether spin–orbit coupling has inverted the bands.", "With spin–orbit coupling a gap in r²SCAN is usually too narrow, unless the bands are inverted, so it needn't be nearer the real one than the gap without.", "r²SCAN can choose the wrong magnetic order, or give one to a crystal that really has none."], "caution": "Some of these results are doubtful; see the notes after them.", "values": {"electron_mass_mₑ": 0.72, "electron_masses_by_direction_mₑ": {"at 2° from the normal to the ab plane": 0.56, "along b": 0.61, "at 2° from a": 1.4}, "electron_density_of_states_mass_mₑ": 0.75, "effective_density_of_conduction_states_at_300_K_per_cm3": 1.6e+19, "conduction_bottom_at": "zone-boundary point k = (1, 0, 0)", "distance_to_the_next_conduction_band_of_its_spin_eV": 0.53, "hole_mass_mₑ": 13, "hole_masses_by_direction_mₑ": {"along b": 5.8, "along c": 24, "normal to the bc plane": "over 50"}, "hole_density_of_states_mass_mₑ": 9.3, "effective_density_of_valence_states_at_300_K_per_cm3": 7.2e+20, "valence_top_at": "zone-boundary point k = (1, 0, 0)", "distance_to_the_next_valence_band_of_its_spin_eV": 0.34}, "structure": {"cell": {"a": 15.796, "b": 3.72, "c": 7.459, "beta": 102.51}, "sites": [["Ba", "2a", 0, 0, 0], ["Sr", "2c", 0, 0, 0.5], ["Sr", "4i", 0.3302, 0, 0.1585], ["Np", "4i", 0.3269, 0, 0.6645], ["N", "4i", 0.1735, 0, 0.1304], ["N", "4i", 0.1912, 0, 0.5912], ["N", "4i", 0.4581, 0, 0.7092]], "relaxed_in": "r²SCAN", "starting_structure": "a calculated one from the Alexandria database"}, "ground_state": {"method": "r²SCAN", "program": "dft", "energy_above_hull_meV_per_atom": 47, "magnetic_order": "antiferromagnetic"}, "notes_on_the_results": {"notes": ["Holes, whose edge lies at the zone-boundary point k = (1, 0, 0): 5.75 mₑ along b, 23.9 along c and 150 normal to the bc plane, with a harmonic mean of 13.5. Their density-of-states mass, with all bands and valleys, is 9.34 mₑ. At the edge's own wavevector, the next band of its spin lies 0.34 eV lower. Among the states within 0.1 eV of the edge, that vertical distance is no smaller.", "The gap of these bands, 0.57 eV, is well under HSE06's, 1.59, so their edges may be other states than the real ones, or have other shapes."], "on_the_method": {"known_error": "We have no test on magnets or on bands as narrow as its holes', whose masses depend strongly on the functional, and whose real carriers often hop as small polarons."}}, "run_times": {"this_property": ["r²SCAN single point with band energies, 6 runs (12 atoms, 200 k-points, spin-polarised): from 46 s (bands at 80 k-points) to 3.0 min (bands at 320 k-points) on 16 vCPUs, summing to 12 min.", "BoltzTraP2, band interpolation and Boltzmann transport (12 atoms, 8 bands, 434 irreducible k-points): 10 s on 4 vCPUs (AMD EPYC).", "Together these used 3.1 vCPU-hours."]}}